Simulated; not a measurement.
{"formula": "SrAg3In", "space_group": "Cm", "property": "orbital make-up of the electronic states", "method": {"name": "r²SCAN, with Löwdin's projections of the states", "program": "our DFT code", "known_error": "In our tests on 61 crystals, our DFT code and VASP agreed within 0.05 eV on a centre and 1 point on a share nine times in ten, but another choice of orbitals often changes a share by 10 to 60% of itself, and typically moves a centre by 0.1 eV, or by 0.3 for an early metal's d and 0.7 for a metal's p."}, "notes": ["Our DFT code projects the states on free atoms' orbitals, made orthogonal by Löwdin's method, and our own script averages over energy, so counts and shares are approximate.", "A shell's centre is the mean energy of the middle 80% of its filled states, over all its element's atoms, and its marks are the means around their 10% and 90% points. Its count includes its share of the bonds, so a formally empty shell has one too.", "Energies are from the Fermi level, and states are counted down to −12 eV, or −17 for In 5s and In 5p. A shell may have gaps between its marks, so its centre is a mean and needn't be a level. Weight in a distant band can pull a mark far out, and the centre too.", "Densities of states are of both spins, and are converged to about 5%, except beside narrow peaks and in dips. Those at the Fermi level are averaged over about 0.1 eV, so beside a steep edge they take in its tail.", "The rest of the states lies in shells that aren't named, such as most elements' outer s, or in no orbital, as between the atoms. Most metals' empty p shells aren't projected on, so their neighbours' counts and shares take in part of that weight.", "The empty d shell of Sr is projected on for the shares, and not for the counts.", "The d shell of Sr is wide enough to take in part of the neighbours' states, so its weight at the Fermi level can be too high.", "These states are calculated without spin–orbit coupling, which would split In 5p."], "values": {"filled_shells": {"Ag 4d": {"electrons_per_atom": 9.9, "centre_eV": -4.96, "lower_mark_eV": -5.9, "upper_mark_eV": -4.0}, "In 5s": {"electrons_per_atom": 1.5, "centre_eV": -5.6, "lower_mark_eV": -7.3, "upper_mark_eV": -1.6}, "In 5p": {"electrons_per_atom": 2.8, "centre_eV": -2.1, "lower_mark_eV": -5.2, "upper_mark_eV": -0.3}}, "states_at_the_fermi_level_per_eV_per_atom": 0.38, "mean_states_per_eV_per_atom_in_ranges_from_the_fermi_level": {"−1.5 to 0 eV": 0.35, "−0.3 to 0 eV": 0.37, "0 to 0.3 eV": 0.39, "0 to 1.5 eV": 0.42}, "shares_at_the_fermi_level_percent": {"In 5p": 37, "Sr 4d": 22, "Ag 4d": 5, "In 5s": 4, "the rest": 32}, "states_at_the_fermi_level_per_eV_per_atom_of_its_element": {"Sr 4d": 0.42, "Ag 4d": 0.035, "In 5s": 0.069, "In 5p": 0.7}}, "structure": {"cell": {"a": 11.273, "b": 4.779, "c": 5.207, "beta": 119.72}, "sites": [["Sr", "2a", 0, 0, 0], ["Ag", "2a", 0.2605, 0, 0.6982], ["Ag", "2a", 0.6385, 0, 0.7318], ["Ag", "2a", 0.738, 0, 0.3371], ["In", "2a", 0.3636, 0, 0.3076]], "relaxed_in": "r²SCAN", "starting_structure": "a calculated one from the Alexandria database"}, "ground_state": {"method": "r²SCAN", "program": "our DFT code", "energy_above_hull_meV_per_atom": 66, "magnetic_order": "none"}, "notes_on_the_results": {"notes": ["Within 1.5 eV of the Fermi level the density of states, per eV and atom and averaged over about 0.1 eV, is highest (0.49) at +0.70 eV. Within 1.5 eV of the Fermi level it is lowest (0.31) at −0.85 eV."]}, "run_times": {"this_property": ["Our DFT code, r²SCAN single point with density of states, 2 runs (5 atoms, 8×8×8 k-mesh, 3,150-point k-mesh for the density of states): 40 to 46 s each on 16 vCPUs (AMD EPYC).", "Of these, the runs added for the analysis of the shells (methods run: r²SCAN) used 11 vCPU-minutes.", "Of these, the runs added for the analysis of the Fermi level (methods run: r²SCAN) used 12 vCPU-minutes.", "A calculation may also rest on runs that weren't added for it."]}}